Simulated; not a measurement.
{"material": "amorphous SiO₂/largely crystalline HfO₂ with an oxide layer of 50% Cs and 50% Te", "family": "dipole layers between amorphous silica and largely crystalline hafnia", "design": {"dopant": "Te", "codopant": "Cs", "share": 50}, "added_cations_1e14_per_cm2": {"Cs": 3.63, "Te": 3.63}, "method": "Learned potentials made this structure. NEP89 quenched the two films, and PET-MAD relaxed them, and then, with every mass set to 25 u, melted the middle of the stack at 5000 K, held it at 3200 K for 4.5 ps, cooled it to 1400 K in 9 ps and then to 100 K, and relaxed it. r²SCAN at 500 eV (PAW, Γ point, dipole correction) then relaxed it for up to 12 steps, towards 0.12 eV/Å. Atoms tagged 0 stayed where the potentials put them, and those tagged 2 moved as one body. The undoped stacks' and crystalline oxides' values were calculated beforehand in the DFT code, with the same PAW files. A threshold shift is the vacuum step of a blank, which is the same stack with a layer of HfO₂, less this stack's.", "check_against_measurements": "This method missed its check: for six elements, differences between mean shifts were 0.32 V off, where 0.25 was allowed and predicting no change gives 0.44. That supports a large change's direction, and not its size. The other quantities are unchecked. No measured shift was compared for Cs. No measured shift was compared for Te.", "limits": "There is no silicon channel, gate metal or fixed charge, and the layer was put at the interface by hand. The potentials have no explicit long-range electrostatics. PET-MAD's energies favour large dipoles more than r²SCAN's do, so it probably exaggerates differences between layers. The slab's free faces can set its gap. The melt's height is fixed by an assumed volume for each oxide, which the added thickness mostly repeats.", "note": "This is one small glass. Its step scatters from glass to glass by 0.6 to 1.2 V, depending on the layer, so only the mean of many is a prediction. A state's shares are as the DFT code divides it among the atoms, and another division would give other shares.", "zero_of_the_shifts": "The blank only adds HfO₂ to HfO₂, which should shift nothing, yet its vacuum step lies 0.26 ± 0.05 V from that of the stack with no layer, for an unknown cause. So the zero of these shifts is unsure by about that much, and those from the blank were mostly more negative than the measured ones.", "threshold_shift_of_all_cells_V": {"mean": -1.445, "standard_error": 0.093, "cells": 127, "mean_from_the_stack_with_no_layer": -1.183}, "r2SCAN": {"vacuum_step_hafnia_less_silica_eV": 0.605, "slab_gap_eV": 2.917, "highest_filled_state_shares": {"O": 0.75, "Si": 0.0, "Hf": 0.01, "Te": 0.23, "Cs": 0.01}, "lowest_empty_state_shares": {"O": 0.65, "Si": 0.25, "Hf": 0.01, "Te": 0.08, "Cs": 0.01}, "threshold_shift_V": -2.608, "largest_force_left_eV_per_angstrom": 0.112, "dopants": {"Cs": {"effective_coordination_number": 5.91, "oxygen_bond_angstrom": 3.114, "share_of_its_oxygens_on_Si": 0.5, "share_of_its_oxygens_on_Hf": 0.33}, "Te": {"effective_coordination_number": 2.92, "oxygen_bond_angstrom": 1.893, "share_of_its_oxygens_on_Si": 0.08, "share_of_its_oxygens_on_Hf": 0.58}}, "Si_O_Si_bridges": 47, "oxygens_on_one_Si": 2, "O_O_bonds": 0}, "structure_from_the_learned_potentials": {"cell_angstrom": [10.5, 10.5, 31.0], "elements": "O O Si O Si Si Si O O O O Si O O O O O O O Si O Si O Si O Si Si O O Si O Si O O O O O Si O O Si O Si Si O O Si O O O O Si Si O O O Si O Si O O O O O O O O Si O Si Si O Hf O O Hf O Hf O O Hf O Hf O O O O O Hf Hf O O Hf O O O O Hf O O Hf O O O O O O O Hf Hf O O O O Hf O Hf O Hf Hf O O Hf Hf Hf O O Hf O O Hf O Hf O O O O Hf O Hf O O O O O O Te Te Cs Cs Te O Te O O Cs O O Cs O O O", "tags": "011100011011011010010101011011011011110001000101111110110001100010011101221111111222212112211211212112111122122121222221122211212222211122112121111111111111111111", "positions_angstrom": [[1.367, 3.552, 9.24], [1.178, 4.746, 11.586], [6.916, 4.786, 9.724], [3.487, 4.921, 10.501], [2.68, 0.043, 7.445], [1.785, 3.06, 7.744], [7.221, 2.867, 6.129], [4.598, 9.029, 13.23], [8.816, 9.097, 11.088], [1.906, 1.447, 7.677], [6.44, 10.057, 11.6], [3.729, 7.872, 12.471], [5.672, 4.278, 8.832], [0.086, 8.637, 14.022], [4.455, 6.425, 12.588], [3.459, 10.0, 8.791], [2.942, 2.409, 14.083], [0.466, 3.497, 6.819], [2.461, 7.602, 8.77], [1.419, 2.304, 14.713], [6.526, 1.433, 5.728], [0.712, 7.412, 13.123], [8.234, 2.994, 7.481], [7.752, 10.246, 10.66], [9.153, 5.465, 6.751], [4.681, 5.14, 11.604], [7.754, 1.189, 14.172], [6.089, 9.77, 6.962], [8.501, 1.188, 10.797], [5.479, 10.381, 12.862], [8.081, 5.749, 9.069], [10.43, 9.103, 11.009], [9.366, 3.708, 12.06], [5.876, 3.805, 6.342], [0.909, 0.763, 14.411], [0.347, 7.638, 11.566], [6.112, 5.555, 10.94], [2.169, 3.94, 10.608], [10.291, 7.312, 8.064], [7.688, 7.738, 7.539], [4.943, 3.433, 7.652], [8.915, 0.122, 13.622], [8.811, 6.591, 7.872], [9.366, 3.856, 6.599], [3.839, 0.305, 6.297], [3.658, 8.346, 10.933], [5.399, 0.698, 6.694], [2.647, 2.597, 11.401], [7.88, 6.019, 15.806], [4.674, 3.793, 12.531], [2.328, 7.594, 13.26], [0.124, 4.442, 12.766], [8.226, 2.629, 11.564], [5.242, 8.067, 8.752], [7.488, 3.465, 10.421], [0.586, 3.429, 13.907], [3.756, 8.474, 9.323], [8.5, 3.417, 5.209], [6.584, 8.789, 8.129], [4.492, 1.089, 12.474], [0.041, 5.951, 13.488], [1.533, 9.385, 7.148], [3.312, 3.668, 7.442], [7.314, 9.8, 9.178], [6.369, 0.213, 14.168], [0.505, 9.265, 9.541], [5.182, 1.82, 7.884], [10.471, 10.242, 13.58], [7.413, 2.195, 12.882], [3.696, 2.475, 12.646], [1.046, 8.33, 8.327], [0.501, 10.236, 12.027], [8.45, 9.642, 24.256], [4.952, 0.578, 25.784], [8.524, 9.371, 22.015], [1.563, 0.126, 20.41], [1.369, 9.36, 22.044], [4.89, 5.354, 20.296], [6.602, 1.356, 20.082], [4.968, 9.339, 22.176], [10.196, 2.611, 21.688], [10.198, 5.51, 23.975], [1.446, 4.391, 24.26], [3.2, 0.254, 23.972], [3.198, 5.502, 23.966], [10.343, 9.041, 19.867], [10.2, 0.26, 23.964], [4.995, 6.825, 21.752], [1.419, 5.315, 20.387], [6.7, 6.978, 25.357], [1.448, 0.576, 25.785], [3.127, 6.49, 20.075], [4.947, 0.104, 20.597], [1.446, 3.018, 25.735], [6.682, 4.175, 20.229], [8.427, 6.822, 21.838], [4.945, 3.02, 25.739], [8.536, 5.278, 20.411], [3.198, 2.976, 23.778], [5.131, 8.35, 17.696], [6.67, 2.776, 21.671], [8.447, 5.83, 25.791], [3.277, 9.313, 20.219], [10.22, 7.171, 17.076], [1.446, 6.822, 21.916], [1.51, 4.119, 22.083], [10.199, 8.233, 23.778], [6.699, 8.231, 23.774], [6.724, 7.986, 21.658], [10.2, 6.98, 25.363], [4.949, 5.829, 25.78], [6.628, 9.369, 20.205], [10.2, 2.984, 23.777], [8.44, 4.105, 22.144], [3.2, 6.975, 25.353], [3.199, 8.228, 23.77], [10.201, 1.726, 25.358], [6.701, 0.259, 23.967], [6.7, 1.724, 25.362], [3.238, 2.717, 21.666], [10.196, 1.082, 20.293], [8.45, 0.577, 25.784], [1.449, 9.642, 24.256], [3.2, 1.725, 25.363], [10.222, 7.89, 21.625], [6.754, 6.739, 19.942], [8.449, 8.272, 25.73], [3.192, 7.889, 21.623], [4.948, 8.27, 25.728], [8.451, 3.018, 25.732], [4.949, 4.387, 24.26], [6.7, 5.506, 23.968], [8.45, 4.394, 24.262], [1.532, 1.595, 21.875], [3.257, 3.967, 20.057], [8.422, 5.24, 18.343], [1.452, 8.27, 25.729], [4.951, 9.641, 24.256], [3.301, 1.284, 20.063], [8.307, 0.196, 20.405], [1.451, 5.829, 25.786], [1.299, 10.483, 18.282], [6.694, 2.98, 23.781], [5.266, 5.639, 18.203], [8.66, 10.4, 18.351], [4.95, 1.56, 22.004], [6.465, 7.104, 17.974], [2.147, 3.012, 18.071], [3.006, 6.348, 16.445], [7.493, 7.302, 13.385], [10.23, 9.442, 17.934], [8.13, 1.882, 15.485], [9.415, 5.505, 16.737], [1.294, 2.608, 16.26], [10.167, 3.94, 20.223], [3.874, 0.082, 16.448], [3.749, 3.217, 17.231], [1.46, 4.782, 18.258], [6.61, 2.944, 17.49], [8.365, 1.62, 21.893], [10.238, 6.45, 20.135], [4.897, 4.124, 22.088]]}, "structure_after_r2SCAN": {"cell_angstrom": [10.5, 10.5, 31.0], "elements": "O O Si O Si Si Si O O O O Si O O O O O O O Si O Si O Si O Si Si O O Si O Si O O O O O Si O O Si O Si Si O O Si O O O O Si Si O O O Si O Si O O O O O O O O Si O Si Si O Hf O O Hf O Hf O O Hf O Hf O O O O O Hf Hf O O Hf O O O O Hf O O Hf O O O O O O O Hf Hf O O O O Hf O Hf O Hf Hf O O Hf Hf Hf O O Hf O O Hf O Hf O O O O Hf O Hf O O O O O O Te Te Cs Cs Te O Te O O Cs O O Cs O O O", "tags": "011100011011011010010101011011011011110001000101111110110001100010011101221111111222212112211211212112111122122121222221122211212222211122112121111111111111111111", "positions_angstrom": [[1.367, 3.552, 9.24], [1.244, 4.633, 11.657], [6.932, 4.763, 9.739], [3.503, 4.885, 10.493], [2.68, 0.043, 7.445], [1.785, 3.06, 7.744], [7.221, 2.867, 6.129], [4.624, 8.985, 13.238], [8.834, 9.022, 11.062], [1.906, 1.447, 7.677], [6.479, 9.981, 11.615], [3.749, 7.838, 12.47], [5.672, 4.278, 8.832], [0.07, 8.561, 13.994], [4.457, 6.387, 12.571], [3.459, 10.0, 8.791], [2.943, 2.283, 14.007], [0.466, 3.497, 6.819], [2.461, 7.602, 8.77], [1.469, 2.194, 14.746], [6.526, 1.433, 5.728], [0.73, 7.341, 13.108], [8.234, 2.994, 7.481], [7.777, 10.186, 10.675], [9.153, 5.465, 6.751], [4.69, 5.092, 11.615], [7.785, 1.155, 14.144], [6.089, 9.77, 6.962], [8.518, 1.134, 10.779], [5.509, 10.332, 12.861], [8.081, 5.749, 9.069], [10.445, 9.042, 11.014], [9.445, 3.589, 12.064], [5.876, 3.805, 6.342], [0.901, 0.678, 14.414], [0.389, 7.575, 11.539], [6.125, 5.496, 10.956], [2.203, 3.885, 10.614], [10.291, 7.312, 8.064], [7.688, 7.738, 7.539], [4.943, 3.433, 7.652], [8.908, 0.05, 13.582], [8.811, 6.591, 7.872], [9.366, 3.856, 6.599], [3.839, 0.305, 6.297], [3.676, 8.336, 10.929], [5.399, 0.698, 6.694], [2.713, 2.507, 11.31], [8.036, 5.424, 15.889], [4.671, 3.731, 12.515], [2.34, 7.576, 13.241], [0.164, 4.346, 12.825], [8.262, 2.578, 11.549], [5.242, 8.067, 8.752], [7.555, 3.444, 10.394], [0.618, 3.363, 13.996], [3.756, 8.474, 9.323], [8.5, 3.417, 5.209], [6.584, 8.789, 8.129], [4.542, 1.025, 12.397], [0.064, 5.883, 13.473], [1.533, 9.385, 7.148], [3.312, 3.668, 7.442], [7.314, 9.8, 9.178], [6.385, 0.197, 14.167], [0.505, 9.265, 9.541], [5.182, 1.82, 7.884], [10.468, 10.174, 13.576], [7.422, 2.148, 12.848], [3.719, 2.39, 12.598], [1.046, 8.33, 8.327], [0.508, 10.176, 12.024], [8.704, 9.157, 24.385], [5.206, 0.092, 25.912], [8.786, 8.897, 22.126], [1.821, -0.328, 20.543], [1.632, 8.883, 22.16], [5.132, 4.906, 20.431], [6.846, 0.912, 20.202], [5.211, 8.863, 22.295], [10.444, 2.141, 21.822], [10.452, 5.025, 24.104], [1.7, 3.906, 24.389], [3.454, -0.231, 24.101], [3.453, 5.016, 24.094], [10.616, 8.582, 19.971], [10.454, -0.226, 24.093], [5.256, 6.359, 21.864], [1.659, 4.866, 20.556], [6.954, 6.492, 25.486], [1.702, 0.091, 25.914], [3.366, 6.045, 20.218], [5.198, -0.349, 20.738], [1.7, 2.533, 25.864], [6.92, 3.736, 20.359], [8.678, 6.345, 21.982], [5.199, 2.534, 25.867], [8.791, 4.818, 20.534], [3.452, 2.49, 23.907], [5.515, 8.016, 17.732], [6.914, 2.318, 21.797], [8.701, 5.344, 25.92], [3.533, 8.845, 20.331], [10.271, 6.721, 17.091], [1.69, 6.35, 22.058], [1.771, 3.64, 22.215], [10.453, 7.748, 23.907], [6.953, 7.746, 23.903], [6.985, 7.526, 21.793], [10.454, 6.495, 25.492], [5.203, 5.343, 25.909], [6.878, 8.914, 20.337], [10.454, 2.498, 23.906], [8.693, 3.625, 22.252], [3.454, 6.489, 25.482], [3.453, 7.742, 23.898], [10.455, 1.241, 25.487], [6.955, -0.227, 24.096], [6.954, 1.239, 25.491], [3.483, 2.252, 21.788], [10.443, 0.617, 20.437], [8.705, 0.091, 25.913], [1.703, 9.156, 24.385], [3.454, 1.239, 25.492], [10.465, 7.425, 21.762], [7.042, 6.303, 20.06], [8.703, 7.786, 25.859], [3.44, 7.439, 21.76], [5.203, 7.784, 25.856], [8.705, 2.533, 25.861], [5.203, 3.901, 24.388], [6.954, 5.021, 24.097], [8.704, 3.908, 24.391], [1.789, 1.12, 22.002], [3.483, 3.509, 20.155], [8.675, 4.742, 18.457], [1.706, 7.785, 25.858], [5.205, 9.155, 24.385], [3.555, 0.83, 20.18], [8.549, -0.255, 20.54], [1.706, 5.344, 25.915], [1.552, 10.049, 18.4], [6.948, 2.494, 23.91], [5.479, 5.31, 18.332], [8.918, 9.954, 18.468], [5.2, 1.095, 22.139], [6.748, 6.694, 18.111], [2.362, 2.695, 18.14], [3.02, 6.489, 17.018], [7.526, 7.385, 14.042], [10.487, 9.01, 18.072], [8.225, 1.836, 15.44], [9.59, 5.003, 16.814], [1.463, 2.418, 16.306], [10.438, 3.481, 20.358], [4.13, -0.182, 16.667], [3.947, 2.865, 17.287], [1.696, 4.441, 18.39], [6.778, 2.55, 17.627], [8.603, 1.147, 22.022], [10.48, 6.005, 20.265], [5.131, 3.659, 22.194]]}, "run_times": ["melt and quench of 2 cells with the learned potential PET-MAD, 64 runs (162 atoms): 2,031 to 5,428 s each on 4 vCPUs (AMD EPYC, Intel Xeon).", "r²SCAN relaxation, 127 runs (162 atoms): 138 to 1,164 s each on 16 vCPUs (AMD EPYC, Intel Xeon).", "HSE06 single point, 4 runs (162 atoms): 661 to 1,314 s each on 16 vCPUs (AMD EPYC, Intel Xeon)."]}